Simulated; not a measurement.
{"reaction": "AlCl2(OSiH3) → AlCl2 + OSiH3", "what": "Loss of OSiH3 from dichloro(siloxo)aluminium as a radical, in the gas", "ligands": {"OSiH3": "siloxo"}, "about": "Each species is calculated as one uncharged molecule in vacuum, in its lowest form found, whatever its form in a real solid, liquid or vapour. Molecules are chosen to fill series, and some have never been made.", "series": ["Loss of OSiH3 from MCl2(OSiH3) as a radical, in the gas", "Loss of X from AlCl2X as a radical, in the gas"], "method": {"program": "The DFT code, in Gaussian basis sets, with all electrons and scalar relativity (X2C).", "structures": "Shapes, conformers and spins were searched with the learned potential OrbMol-v2. The lowest few of each spin were then relaxed in PBE0-D3(BJ), which also gave the harmonic vibrations. That used x2c-TZVPPall on C and H, and the energies' basis on other atoms.", "energies": "Single points on those structures, each with a search for lower electronic states, in x2c-TZVPPall (quadruple zeta from K on) with added diffuse functions, and with no counterpoise correction. Open shells are unrestricted, and so is a singlet where that lowers it. Each species has the spin that is lowest in ωB97M-V, which is the main method. ωB97M(2) is a double hybrid.", "CCSD(T)": "On restricted Hartree–Fock orbitals, in x2c-TZVPPall, plus MP2's change on going to x2c-QZVPPall with added diffuse functions. Hf to Hg instead have cc-pwCVTZ-PP and cc-pwCVQZ-PP, with core potentials. The valence is correlated, with any shells just under it, and the rest is frozen. It isn't extrapolated to a complete basis.", "thermal_terms": "An ideal gas at 1 bar, of rigid rotors with PBE0-D3(BJ)'s unscaled harmonic vibrations. The entropy of modes under about 100 cm⁻¹ is damped by Grimme's formula. Only one conformer counts, so entropies and free energies of floppy molecules are rough. All the methods share these terms, and the spin–orbit shift.", "charges_and_bond_orders": "Intrinsic charges and spin populations come from the DFT code's own form of intrinsic atomic orbitals, and bond orders are Wiberg–Mayer indices in similar orbitals.", "spin_orbit_coupling": "Only degenerate radicals' first-order lowering is counted, from their PBE0 orbitals, or for a free atom from the DFT code's built-in PBE atom."}, "check_against_measurements": "This reaction counts as unchecked, as the check had too few cases like it. On 36 measured main-group bond enthalpies (nearly all to H, halogens or alkyls, and none of them to Ga or In), ωB97M-V is off by a mean of 10 kJ/mol (3.1%), and passes the marks that were set beforehand.", "check_of_the_search": "Of 139 random reactions that were searched again, with 2.5 times the effort and other random starts, 0 of 263 species and 2 of 32 saddles came out over 4 kJ/mol lower. The largest fall in a barrier was 41 kJ/mol (13%). The reaction enthalpies moved by a mean of 0.1 kJ/mol (0.04%). That leaves out 1 whose repeat hadn't ended.", "products_less_reactants": {"enthalpy_at_298_K_kJ_per_mol": {"ωB97M-V": 552.8, "PBE0-D3(BJ)": 523.2, "r²SCAN-D4": 523.1, "ωB97M(2)": 552.6, "CCSD(T)": 561.1}, "agreement": "The 5 values agree on its sign. They span 38 kJ/mol, or 7% of ωB97M-V's.", "its_parts_kJ_per_mol": {"ωB97M-V electronic energy": 564.8, "spin–orbit shift": -0.7, "PBE0-D3(BJ) zero-point energy": -12.2, "heating to 298 K": 1.0}, "PBE0-D3(BJ)_entropy_at_298_K_J_per_mol_K": 153, "ωB97M-V_Gibbs_energy_at_1_bar_kJ_per_mol": {"298 K": 507, "500 K": 473, "700 K": 440}, "D3(BJ)_dispersion's_part_of_PBE0's_value_kJ_per_mol": 6.1}, "the_broken_bond_in_PBE0-D3(BJ)": {"ligand": "OSiH3", "distances_Å": {"Al–O": 1.659}, "bond_order": 0.78, "relaxed_force_constant_N_per_m": 460, "ligand's_intrinsic_charge_e": -0.49, "ligand's_Bader_charge_e": -0.84, "electronic_energy_to_part_the_unrelaxed_fragments_kJ_per_mol": 540, "their_relaxation_afterwards_kJ_per_mol": {"the rest": -1, "the ligand": -5}}, "ceilings_on_the_rate": {"method": "A rough ceiling, as no path was searched: the equilibrium constant, times the rate at which the two products would rejoin if every collision of hard spheres 5 Å across did so, and at most kT/h. A barrier to rejoining, a change of spin or the need to line up makes the real rate lower, perhaps by powers of ten. It's the forward rate alone, in the high-pressure limit, so a small molecule at a reactor's pressure can be far slower, and a surface far faster. The rates aren't checked against measurements, and an error of 10 kJ/mol changes one 8-fold at 300 °C. The methods share their entropies, whose error can be tenfold too, and isn't in the spread.", "200 °C": {"log10_of_the_rate_per_s": {"ωB97M-V": -42.9, "PBE0-D3(BJ)": -39.6, "r²SCAN-D4": -39.6, "ωB97M(2)": -42.9, "CCSD(T)": -43.8}, "spread_across_methods_in_powers_of_ten": 4.2, "in_ωB97M-V": {"set_by": "the products' parting", "ΔH_kJ_per_mol": 552, "log10_of_the_prefactor_of_exp(−ΔH/RT)_per_s": 18.0}}, "300 °C": {"log10_of_the_rate_per_s": {"ωB97M-V": -32.2, "PBE0-D3(BJ)": -29.5, "r²SCAN-D4": -29.5, "ωB97M(2)": -32.2, "CCSD(T)": -33.0}, "spread_across_methods_in_powers_of_ten": 3.5, "in_ωB97M-V": {"set_by": "the products' parting", "ΔH_kJ_per_mol": 551, "log10_of_the_prefactor_of_exp(−ΔH/RT)_per_s": 18.0}}, "400 °C": {"log10_of_the_rate_per_s": {"ωB97M-V": -24.7, "PBE0-D3(BJ)": -22.4, "r²SCAN-D4": -22.4, "ωB97M(2)": -24.7, "CCSD(T)": -25.3}, "spread_across_methods_in_powers_of_ten": 2.9, "in_ωB97M-V": {"set_by": "the products' parting", "ΔH_kJ_per_mol": 550, "log10_of_the_prefactor_of_exp(−ΔH/RT)_per_s": 17.9}}}, "species": [{"species": "AlCl2(OSiH3)", "name": "dichloro(siloxo)aluminium", "formula": "H3AlCl2OSi", "spin": "singlet", "starts_relaxed": {"by the learned potential": 24, "by DFT, until clearly higher": 5}, "in_PBE0-D3(BJ)": {"bonds_to_the_centre": [{"ligand": "Cl", "count": 2, "distances_Å": {"Al–Cl": 2.071}, "bond_order": 0.96, "relaxed_force_constant_N_per_m": 278, "ligand's_intrinsic_charge_e": -0.36}, {"ligand": "OSiH3", "count": 1, "distances_Å": {"Al–O": 1.659}, "bond_order": 0.78, "relaxed_force_constant_N_per_m": 460, "ligand's_intrinsic_charge_e": -0.49}], "angles_degrees": {"Cl–Al–Cl": [119], "Cl–Al–O": [120, 121]}, "centre's_charge_e": {"intrinsic": 1.21, "Bader": 2.46}, "dipole_moment_D": 0.92, "highest_filled_level_eV": -9.02, "orbital_gap_eV": 7.67, "zero_point_energy_kJ_per_mol": 86.6, "entropy_at_298_K_J_per_mol_K": 388, "strongest_harmonic_infrared_bands_[cm⁻¹,km/mol]": [[620, 183], [955, 133], [979, 359], [1154, 562], [2224, 341]], "atoms_Å": "Al 0.000 0.000 0.000; Cl -1.020 -1.794 0.167; Cl -1.009 1.685 -0.663; Si 3.155 0.504 0.692; O 1.609 0.080 0.394; H 3.501 0.147 2.090; H 4.052 -0.223 -0.241; H 3.333 1.966 0.501"}}, {"species": "AlCl2", "name": "aluminium dichloride", "formula": "AlCl2", "spin": "doublet", "⟨S²⟩_in_ωB97M-V": 0.751, "starts_relaxed": {"by the learned potential": 8, "by DFT, until clearly higher": 3}, "in_PBE0-D3(BJ)": {"bonds_to_the_centre": [{"ligand": "Cl", "count": 2, "distances_Å": {"Al–Cl": 2.101}, "bond_order": 1.0, "relaxed_force_constant_N_per_m": 241, "ligand's_intrinsic_charge_e": -0.36}], "angles_degrees": {"Cl–Al–Cl": [119]}, "centre's_charge_e": {"intrinsic": 0.72, "Bader": 1.63}, "centre's_intrinsic_spin_population": 0.83, "dipole_moment_D": 1.49, "highest_filled_level_eV": -6.72, "orbital_gap_eV": 3.38, "zero_point_energy_kJ_per_mol": 7.0, "entropy_at_298_K_J_per_mol_K": 290, "strongest_harmonic_infrared_bands_[cm⁻¹,km/mol]": [[144, 7], [456, 46], [571, 169]], "atoms_Å": "Al 0.000 0.000 0.000; Cl 0.997 0.455 -1.792; Cl 0.917 -1.303 1.369"}}, {"species": "OSiH3", "name": "siloxyl radical", "formula": "H3OSi", "smiles": "[O][SiH3]", "spin": "doublet", "⟨S²⟩_in_ωB97M-V": 0.754}], "run_times": ["search over shapes, conformers and spins, with the learned potential OrbMol-v2, 3 runs (3 to 8 atoms): 9 to 37 s each on 4 vCPUs (AMD EPYC).", "PBE0-D3(BJ) relaxations and vibrations, in the DFT code, 3 runs (3 to 8 atoms): 31 to 247 s each on 4 vCPUs (AMD EPYC).", "single points in four functionals, with PBE0's charges and bond orders, in the DFT code, 3 runs (3 to 8 atoms): 10 to 56 s each on 4 vCPUs (AMD EPYC).", "CCSD(T) in a triple-zeta basis, and MP2 in a quadruple-zeta one, in the DFT code (8 atoms): 45 s on 8 vCPUs (AMD EPYC).", "CCSD(T) in a triple-zeta basis, and MP2 in a quadruple-zeta one, in the DFT code, 2 runs (3 to 5 atoms): 8 to 19 s each on 4 vCPUs (AMD EPYC).", "PBE0-D3(BJ) single points of the two unrelaxed fragments, in the DFT code (5 atoms): 9 s on 4 vCPUs (AMD EPYC)."]}